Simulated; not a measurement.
{"what": "Modifying a surface, as before an etch: added O, on bare Si₀.₅Ge₀.₅(100), with buckled dimers (p(2×2))", "coverage": "1 O atom in the cell, which is 0.8 per nm², or 1/8 for each (1×1) cell of the unreconstructed face", "series": "The coverage changes, through 1, 2, 4, 8, 12, 16 and 24 in the cell.", "method": "Plane-wave PAW DFT in our DFT code, with a smooth cutoff centred on 570 eV, a Γ-centred 3×3 mesh, a dipole correction, and Gaussian smearing of 0.02 eV, extrapolated to zero. Slabs and gases were relaxed in r²SCAN+rVV10. RPBE, rev-vdW-DF2 and HSE06 are single points on the r²SCAN+rVV10 structures and lattice, and of those only rev-vdW-DF2 has dispersion. The cell keeps the untreated lattice, so a modified layer can be strained. Energies have no zero-point, thermal or spin–orbit terms, and none is a barrier. Each slab's energy had a search for lower electronic states, spin-polarised ones included (a lighter one in HSE06). Each gas is the lowest of a few shapes, in each functional's own lowest spin, which needn't be the measured ground state.", "starting_surface": "Ge₂₈H₁₆Si₂₈, over 122.5 Å². The slab was cut from the bulk crystal, with 7 atomic layers and an H-capped back. The lowest 2 layers and their H are held. The alloy is one random arrangement, with each layer half Ge and every dimer Si–Ge, whereas Ge gathers at a real face.", "search": "Basin hopping with short anneals, on the learned potentials PET-MAD-XS and PET-MAD-S (1.6), which have no spin, tried 4,047 structures, with the added atoms on the surface, in its bonds and beneath it. The surface's own atoms could move, but none was added or lost. A structure didn't count if a molecule had come off, if two like added atoms had bonded, if one lay among the held atoms, or if it stood over 6 Å above the starting top. In a rebuilt layer Si and Ge could change places, so its mean, and its step from a plain overlayer, can include that gain. DFT calculated 12 of them and relaxed 5, with PET-MAD-S choosing the optimiser's steps. The lowest in this cell needn't be the real surface's form, nor one that it can reach.", "known_errors": "This kind's check against measurements passed for structures, and missed for energies and levels. In r²SCAN+rVV10, 25 bond lengths of adatoms on metals, Si and Ge were off by a mean 1.3% (0.03 Å), and the commonest site was right in all 30 layers, though for I on Ni(100) the lowest structure was a rebuilt one, and not the measured overlayer. It overbound H, O, Cl and I on metals by a mean 12% of the bond to the free atom (0.41 eV in 14 cases, against a mark of 8%), and by 28% in the four with a halogen. On those 14, rev-vdW-DF2 erred by 12% and RPBE by 5%. They take the lowest calculated coverage, which can be below the measured one. In r²SCAN+rVV10, eight changes of a work function, ionisation energy or electron affinity were off by a mean 38% (0.51 eV, against a mark of 25%), and 11 of 12 measured signs were right. The largest error was 87% (2.6 eV), for O on diamond, where the search found a rebuilt layer that the real surface needn't have. No binding energy was checked on a semiconductor. Against nine measured enthalpies of reactions among main-group gases, the bare electronic energies were off by a mean 2% (0.16 eV) in r²SCAN+rVV10, 8% in RPBE, 5% in rev-vdW-DF2 and 2% in HSE06. Against four of tungsten's fluorides, which also lack spin–orbit coupling, r²SCAN+rVV10 overbound by a mean 7% (0.9 eV). Removal energies haven't been checked against measurements, and aren't etch rates. They can jump by several eV between coverages, with how well the hole heals. Of about 1,600 whose remaining atoms another calculation also reached, a fifth were over 10% lower with the rest in its lowest known form. RPBE's removal energies can be far below the others'. In one test each on Si, TiN and HfO₂, relaxing the slabs in RPBE at its own volume raised them by 1, 5 and 19% (up to 0.65 eV), which closed under a fifth of that difference. A second search, twice as hard and from another seed, ended over 0.05 eV a cell above or below the first in 3 of 78 plain overlayers, and in 33 of 76 rebuilt layers. Those 33 differed by a median 3% of the mean reaction energy (0.04 eV), and four by over 10%. On the same structures and one k-point, VASP differed from our DFT code by a mean 0.7% in both 173 reaction energies (0.01 eV) and 100 removal energies (0.03 eV). Lower structures can still have been missed. A rebuilt layer's shift of levels depends on the structure that its search ended in, which all the methods share. In 76 such layers a second search moved it by a mean 22% (0.24 eV) in r²SCAN+rVV10, and by up to 2 eV, with a change of sign. It moved 78 plain overlayers' shifts by a mean 4%, and seven of those by 0.05 to 0.5 eV.", "lowest_structure_in_r²SCAN+rVV10": "Back bonds broken in the cell: 1. Added atoms that lie beneath a neighbour: 0.", "reaction_energies_eV (negative is downhill)": [{"reaction": "1/2 O₂(g) → O(surface)", "mean_from_the_starting_surface": {"r²SCAN+rVV10": -3.84, "RPBE": -3.21, "rev-vdW-DF2": -3.67, "HSE06": -3.66}, "methods_on_its_sign": "they agree"}, {"reaction": "O(g) → O(surface)", "mean_from_the_starting_surface": {"r²SCAN+rVV10": -6.67, "RPBE": -6.1, "rev-vdW-DF2": -6.75, "HSE06": -6.37}, "methods_on_its_sign": "they agree"}, {"reaction": "H₂O(g) → O(surface) + H₂(g)", "mean_from_the_starting_surface": {"r²SCAN+rVV10": -1.35, "RPBE": -0.84, "rev-vdW-DF2": -1.24, "HSE06": -1.04}, "methods_on_its_sign": "they agree"}], "taking_off_an_atom": {"about": "The energy to take one atom of the surface into the gas, alone or with ligands from within 5 Å. PET-MAD-S ranked up to 12 unlike atoms that have enough within that reach, mostly with only their own and the nearest others, and DFT relaxed what the easiest of those left behind. That had no further search, so each value is an upper bound on its reaction's energy in this cell. A lone atom was taken from a modified site. Bonds and moves are net changes, since a like atom can drop into the hole. Only these products were tried.", "from_this_surface": [{"leaves_as": "Si(g)", "its_unpaired_electrons_in_r²SCAN+rVV10": 2, "energy_eV": {"r²SCAN+rVV10": 5.31, "RPBE": 4.58, "rev-vdW-DF2": 4.96, "HSE06": 5.15}, "methods_on_the_sign": "they agree", "bonds_cut": {"Si–Si": 1, "Ge–Si": 1, "Si–O": 1}, "net_bonds_gained_by_the_rest": {"Si–O": 1}, "atoms_tried": 2, "largest_move_of_the_rest_Å": 1.14}, {"leaves_as": "SiO(g)", "its_unpaired_electrons_in_r²SCAN+rVV10": 0, "energy_eV": {"r²SCAN+rVV10": 4.19, "RPBE": 2.76, "rev-vdW-DF2": 3.37, "HSE06": 3.94}, "methods_on_the_sign": "they agree", "bonds_cut": {"Ge–Si": 3, "Si–O": 2}, "net_bonds_gained_by_the_rest": {"Si–Si": 1}, "its_ligands": "It had none of its 1 ligand, and took 1 from other atoms.", "atoms_tried": 6, "largest_move_of_the_rest_Å": 0.78}, {"leaves_as": "GeO(g)", "its_unpaired_electrons_in_r²SCAN+rVV10": 0, "energy_eV": {"r²SCAN+rVV10": 4.98, "RPBE": 3.4, "rev-vdW-DF2": 4.13, "HSE06": 4.74}, "methods_on_the_sign": "they agree", "bonds_cut": {"Ge–Ge": 3, "Ge–Si": 1, "Si–O": 2}, "net_bonds_gained_by_the_rest": {"Ge–Si": 1, "Si–Si": 1}, "its_ligands": "It had none of its 1 ligand, and took 1 from other atoms.", "atoms_tried": 7, "largest_move_of_the_rest_Å": 2.65}], "from_the_starting_surface": [{"leaves_as": "Si(g)", "its_unpaired_electrons_in_r²SCAN+rVV10": 2, "energy_eV": {"r²SCAN+rVV10": 5.72, "RPBE": 4.77, "rev-vdW-DF2": 5.21, "HSE06": 5.53}, "methods_on_the_sign": "they agree", "bonds_cut": {"Ge–Si": 3}, "atoms_tried": 8, "largest_move_of_the_rest_Å": 0.72}, {"leaves_as": "Ge(g)", "its_unpaired_electrons_in_r²SCAN+rVV10": 2, "energy_eV": {"r²SCAN+rVV10": 5.24, "RPBE": 4.19, "rev-vdW-DF2": 4.74, "HSE06": 4.98}, "methods_on_the_sign": "they agree", "bonds_cut": {"Ge–Ge": 3, "Ge–Si": 1}, "net_bonds_gained_by_the_rest": {"Ge–Si": 1}, "atoms_tried": 8, "largest_move_of_the_rest_Å": 2.6}]}, "the_modified_layer": {"about": "All in r²SCAN+rVV10, as means over each group. For the surface's own atoms, two numbers are the values before and after the modification. Bonds are judged by distance. A back bond joins two of the starting surface's atoms, other than H and terminal groups, and counts as broken once it's 25% longer or another atom has gone into it. ICOHP (more negative for a stronger covalent bond, and not a bond energy) and the bond order ICOBI come from our DFT code's own, still provisional projection, and compare only between bonds of the same elements. Bader's charges are left out where their basins are in doubt. Löwdin's depend on the projection, and show only trends.", "added_atoms": [{"atoms": "1 O, bonded to 2 Si", "height_over_those_Å": 0.58, "Bader_charge_e": -1.69, "Löwdin_charge_e": -0.75, "O–Si": {"length_Å": 1.652, "range_Å": [1.62, 1.68], "ICOHP_eV": -7.99, "ICOBI": 0.78}}], "lowest_and_highest_added_atom_over_the_starting_top_Å": [-0.56, -0.56], "mean_distance_to_the_nearest_like_added_atom_Å": {"O": 11.07}, "the_surface's_atoms": [{"atoms": "2 Si, bonded to 1 O of the added atoms", "rise_Å": 0.1, "Bader_charge_e": [0.04, 0.91], "change_of_Löwdin_charge_e": 0.55, "back_bonds_an_atom": {"before": 3.5, "kept": 2.5, "broken": 1.0}, "kept_back_bonds": {"to": "Ge, Si", "length_Å": [2.421, 2.387], "ICOHP_eV": [-5.11, -5.47], "ICOBI": [0.903, 0.91]}}], "broken_back_bonds_in_the_cell": 1}, "levels_eV": {"about": "The edges are the highest filled and lowest empty levels on the mesh, from the vacuum over the top face. The whole slab's are often states of its untreated back, so the upper half's take only levels with a third or more of their weight above about the starting slab's middle, and can jump by 1 eV or more as a level crosses that share. They are a thin slab's, which may be surface states, and aren't the bulk's ionisation energy or electron affinity.", "edges": {"r²SCAN+rVV10": {"before": {"whole_slab": [-5.28, -4.82], "upper_half": [-5.28, -4.82]}, "after": {"whole_slab": [-5.3, -4.62], "upper_half": [-5.3, -4.62]}}, "HSE06": {"before": {"whole_slab": [-5.42, -4.61], "upper_half": [-5.42, -4.61]}, "after": {"whole_slab": [-5.44, -4.41], "upper_half": [-5.44, -4.41]}}}, "rise_of_the_vacuum_level_over_the_held_atoms'_potential": {"r²SCAN+rVV10": 0.01, "RPBE": 0.01, "rev-vdW-DF2": 0.01, "HSE06": 0.01}}, "other_structures": {"others_that_r²SCAN+rVV10_relaxed_to_within_0.01_to_0.2_eV_a_cell": 1, "some_with_other_sites_or_bonds (which needn't be the next lowest)": [{"r²SCAN+rVV10_energy_above_this_one_eV_a_cell": 0.43, "added_atoms": "1 O bonded to 1 Ge and 1 Si. Broken bonds of the surface's own: 1."}]}, "structure": {"about": "Relaxed in r²SCAN+rVV10, in Cartesian Å, and without its 48 deepest atoms.", "cell": [[11.067, 0.0, 0.0], [0.0, 11.067, 0.0], [0.0, 0.0, 29.0]], "added": ["O 10.54 10.26 10.98"], "others": ["Ge 3.21 2.28 11.57", "Ge 7.91 3.33 11.54", "Ge 2.60 8.80 11.54", "Ge 8.56 7.79 11.49", "Si 1.07 10.51 10.83", "Si 10.34 6.33 10.68", "Si 4.89 0.75 10.64", "Si 6.21 4.85 10.62", "Ge 4.09 4.05 10.04", "Ge 1.40 7.14 10.03", "Ge 7.01 1.54 10.02", "Si 9.52 9.40 9.96", "Ge 9.62 4.21 9.88", "Si 1.64 1.45 9.84", "Si 4.11 9.77 9.83", "Si 7.02 6.87 9.82", "Ge 8.31 11.03 8.64", "Ge 2.71 5.53 8.64", "Si 5.55 8.31 8.61", "Si 0.05 2.76 8.60", "Ge 5.52 2.78 8.41", "Ge 10.99 8.34 8.40", "Si 2.78 11.06 8.35", "Si 8.28 5.53 8.34"]}, "run_times": ["r²SCAN+rVV10 relaxation of the starting surface in our DFT code, with other functionals' single points (72 atoms): 2,432 s on 16 vCPUs (Intel Xeon).", "r²SCAN+rVV10 relaxations of a gas in our DFT code, with other functionals' single points, 8 runs (1 to 3 atoms): 29 to 800 s each on 8 vCPUs (AMD EPYC).", "relaxations with the treatment undone, on the learned potential PET-MAD-S (1.6): 29 s on 16 vCPUs (AMD EPYC 9755).", "r²SCAN+rVV10 relaxations of the surfaces that products leave behind, in our DFT code, with other functionals' single points, 2 runs (71 atoms): 6,464 to 8,020 s each on 16 vCPUs (AMD EPYC, Intel Xeon).", "HSE06 single points in our DFT code, from r²SCAN+rVV10's states, 2 runs (71 to 72 atoms): 4,249 to 4,649 s each on 32 vCPUs (AMD EPYC 9755).", "basin hopping on the learned potentials PET-MAD-XS and PET-MAD-S (1.6), 2 runs (73 atoms): 488 to 704 s each on 16 vCPUs (AMD EPYC, Intel Xeon).", "r²SCAN+rVV10 relaxations of a coverage's candidates in our DFT code, with other functionals' single points (73 atoms): 6,294 s on 16 vCPUs (Intel Xeon)."]}